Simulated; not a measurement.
{"formula": "C6H18AsO6P3S6", "space_group": "P-1", "property": "Bader charges", "method": {"name": "r²SCAN+rVV10, with Bader's analysis of the density", "program": "our DFT code", "known_error": "In our tests on over 100 crystals, our DFT code's and VASP's mean charges of an element differed by 0.01 e in the median, and by about 0.3 e at most, in perchlorates, where our DFT code's match a calculation with all the electrons."}, "notes": ["Sites are numbered by element in the order of the structure's list, and are given only where an element's atoms differ by 0.05 e or more.", "A Bader charge is not an oxidation state: in a salt it's usually smaller, and in an alloy it also counts how the atoms share the space.", "Our own script averages the atoms' charges, and gives any maximum of the density on a bond between two like atoms of a non-metal or metalloid to those atoms.", "The remaining notes are on the crystal's structure and ground state.", "In a crystal of molecules, the gap in r²SCAN+rVV10 was typically 35 to 45% narrower than by G₀W₀ in our tests."], "structure": {"cell": {"a": 8.24, "b": 8.847, "c": 14.244, "alpha": 77.72, "beta": 77.6, "gamma": 86.81}, "sites": [["C", "2i", 0.1582, 0.3915, 0.1906], ["C", "2i", 0.1645, 0.9211, 0.6971], ["C", "2i", 0.1746, 0.5048, 0.5575], ["C", "2i", 0.222, 0.0829, 0.4184], ["C", "2i", 0.2152, 0.0122, 0.0308], ["C", "2i", 0.2165, 0.5636, 0.9344], ["H", "2i", 0.0799, 0.3119, 0.1721], ["H", "2i", 0.0705, 0.4471, 0.6112], ["H", "2i", 0.1172, 0.511, 0.1686], ["H", "2i", 0.0935, 0.0231, 0.6708], ["H", "2i", 0.1163, 0.8179, 0.6834], ["H", "2i", 0.1551, 0.3649, 0.2694], ["H", "2i", 0.1482, 0.1716, 0.4511], ["H", "2i", 0.1577, 0.1269, 0.0266], ["H", "2i", 0.1422, 0.6345, 0.9819], ["H", "2i", 0.1908, 0.4631, 0.4891], ["H", "2i", 0.1667, 0.9377, 0.1014], ["H", "2i", 0.1781, 0.5841, 0.8641], ["H", "2i", 0.204, 0.0902, 0.3439], ["H", "2i", 0.2071, 0.441, 0.9689], ["H", "2i", 0.2884, 0.4855, 0.5858], ["H", "2i", 0.2956, 0.9335, 0.6615], ["H", "2i", 0.3532, 0.0946, 0.4176], ["H", "2i", 0.3499, 0.0207, 0.0189], ["As", "2i", 0.4981, 0.7301, 0.2602], ["P", "2i", 0.2277, 0.0183, 0.8459], ["P", "2i", 0.2511, 0.7826, 0.4558], ["P", "2i", 0.4747, 0.4502, 0.1577], ["O", "2i", 0.133, 0.668, 0.5408], ["O", "2i", 0.1453, 0.8979, 0.8028], ["O", "2i", 0.161, 0.9368, 0.4793], ["O", "2i", 0.1717, 0.9392, 0.9581], ["O", "2i", 0.3233, 0.3691, 0.1363], ["O", "2i", 0.3853, 0.613, 0.9197], ["S", "2i", 0.1527, 0.2334, 0.8106], ["S", "2i", 0.2078, 0.7537, 0.3239], ["S", "2i", 0.4513, 0.685, 0.1112], ["S", "2i", 0.4807, -0.0002, 0.8051], ["S", "2i", 0.4869, 0.7685, 0.4587], ["S", "2i", 0.5033, 0.3968, 0.2937]], "relaxed_in": "r²SCAN+rVV10", "starting_structure": "a measured one from the Crystallography Open Database"}, "values": {"mean_charges_e": {"C": 0.41, "H": 0.06, "As": 1.0, "P": 2.84, "O": -1.36, "S": -0.83}, "charges_of_unlike_sites_e": {"S1": -0.96, "S2": -0.72, "S3": -0.68, "S4": -0.7, "S5": -0.98, "S6": -0.94}, "mean_basin_volumes_Å3": {"C": 9.3, "H": 6.8, "As": 16.4, "P": 6.0, "O": 14.4, "S": 31.5}}, "ground_state": {"method": "r²SCAN+rVV10", "program": "our DFT code", "energy_above_hull_meV_per_atom": 128, "magnetic_order": "none"}, "notes_on_the_results": {"notes": ["The remaining notes are on the crystal's structure and ground state.", "Its volume ends 8% smaller than in the measured structure from which it began. The calculation leaves out thermal and zero-point expansion."]}, "run_times": {"this_property": ["Our DFT code, r²SCAN+rVV10 single point with Bader charges (80 atoms, 50 k-points): 51 s on 16 vCPUs (AMD EPYC)."]}}